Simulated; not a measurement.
{"formula": "ZrV2O6", "space_group": "Cm", "property": "magnetic ground state among collinear orders", "method": {"name": "r²SCAN+U (U = 1 eV on V)", "program": "dft", "known_error": "On oxides and halides with a U in our tests, it told rightly whether a magnet has a net moment or is an antiferromagnet in 158 of 184, missed measured ordered moments by 0.3 μB on average, and gave an order to 10 of 11 that really have none. Its competing phases and elements may have used one too. Put on one zero, their energies agreed within 0.13 meV per atom in nine of ten, but about one magnetic run in fifty ended in another state."}, "notes": ["The moments are spins alone, and a site's is that within a sphere whose radius is about 0.4 of its atom's shortest bond.", "A label such as V1 counts that element's sites, in the structure's order.", "A U can give moments to a compound with one d electron that really has none, as it does the metal SrVO₃, and VO₂, whose ions really pair."], "caution": "Some of these results are doubtful; see the notes after them.", "values": {"magnetic_order": "antiferromagnetic", "kind_of_order_is_decided_in_this_method": true, "net_moment_μB_per_formula_unit": 0.0, "site_moments_μB": {"V1": [0.75, -0.75], "V2": [0.76, -0.76], "O1": [0.05, -0.05], "O6": [0.05, -0.05]}, "list_of_orders": [{"order": "the ground state's order (spins opposed in none of the V1–V2 pairs at 3.09 Å, half at 3.13 Å, all of the V1–V1 pairs at 3.64 Å, all of the V2–V2 pairs at 3.64 Å, all of the V1–V2 pairs at 4.78 Å, half at 4.81 Å and none at 5.80 Å)", "energy_meV_per_magnetic_atom": -1.3}, {"order": "spins opposed in none of the V1–V2 pairs at 3.09 Å, half at 3.13 Å, all of the V1–V1 pairs at 3.64 Å, all of the V2–V2 pairs at 3.64 Å, all of the V1–V2 pairs at 4.78 Å, half at 4.81 Å and all at 5.80 Å", "energy_meV_per_magnetic_atom": -0.5}, {"order": "spins opposed in none of the V1–V2 pairs at 3.09 Å, none at 3.13 Å, none of the V1–V1 pairs at 3.64 Å, none of the V2–V2 pairs at 3.64 Å, none of the V1–V2 pairs at 4.78 Å, all at 4.81 Å and all at 5.80 Å", "energy_meV_per_magnetic_atom": -0.3}, {"order": "parallel spins", "energy_meV_per_magnetic_atom": 0}]}, "structure": {"cell": {"a": 9.677, "b": 3.642, "c": 6.553, "beta": 118.35}, "sites": [["Zr", "2a", 0, 0, 0], ["V", "2a", 0.165, 0, 0.6087], ["V", "2a", 0.8012, 0, 0.3581], ["O", "2a", 0.0132, 0, 0.6849], ["O", "2a", 0.2367, 0, 0.3525], ["O", "2a", 0.3469, 0, 0.8836], ["O", "2a", 0.6303, 0, 0.0659], ["O", "2a", 0.7109, 0, 0.5765], ["O", "2a", 0.9512, 0, 0.278]], "relaxed_in": "r²SCAN+U (U = 1 eV on V)", "starting_structure": "a calculated one from the Alexandria database"}, "ground_state": {"method": "r²SCAN+U", "program": "dft", "energy_above_hull_meV_per_atom": 63}, "notes_on_the_results": {"notes": ["By their coarse meshes of k-points, the list's energies can be several meV off.", "Spins are parallel out to 3.10 Å, and opposed in half of the V1–V2 pairs at 3.13 Å and in all of the V1–V1 pairs at 3.64 Å. The spins form alternating (1 1 −1) layers, 3.2 Å apart. The pairs that O bridges at over 140° are V–O–V at 3.64 Å (143 to 145°), all opposed.", "This is the lowest state found from 14 collinear starts. The list's distances and energies, per V, are from rougher runs with fewer k-points, on the structure relaxed from parallel spins. With the two compared states relaxed and with the full k-points, this state lies 4.7 meV per V below parallel spins. The list leaves out further states, from −0.3 up.", "The electrons with a U may settle in several states, and this is the lowest that a search found in this cell."]}}